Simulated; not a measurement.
{"formula": "ScMnCoC2", "space_group": "I-4m2", "property": "Bader charges", "method": {"name": "r²SCAN, with Bader's analysis of the density", "program": "our DFT code", "known_error": "In our tests on over 100 crystals, our DFT code's and VASP's mean charges of an element differed by 0.01 e in the median, and by about 0.3 e at most, in perchlorates, where our DFT code's match a calculation with all the electrons."}, "notes": ["A Bader charge is not an oxidation state: in a salt it's usually smaller, and in an alloy it also counts how the atoms share the space.", "Our own script averages the atoms' charges, and gives any maximum of the density on a bond between two like atoms of a non-metal or metalloid to those atoms.", "Electrons between the atoms, as in an electride, count as an atom's unless the density has a maximum there.", "The remaining notes are on the crystal's structure and ground state.", "r²SCAN puts the magnetic metals Cr, Fe and Co too low in energy beside many of their compounds, so one that has been made can seem unstable, most of all where that element is among its competing phases."], "structure": {"cell": {"a": 3.405, "c": 8.872}, "sites": [["Sc", "2a", 0, 0, 0], ["Mn", "2c", 0, 0.5, 0.25], ["Co", "2d", 0, 0.5, 0.75], ["C", "4e", 0, 0, 0.3487]], "relaxed_in": "r²SCAN", "starting_structure": "a guess, made by putting other elements into a known structure and scaling its cell"}, "values": {"mean_charges_e": {"Sc": 1.64, "Mn": 0.66, "Co": 0.24, "C": -1.26}, "mean_basin_volumes_Å3": {"Sc": 10.4, "Mn": 9.1, "Co": 9.6, "C": 11.2}}, "ground_state": {"method": "r²SCAN", "program": "our DFT code", "energy_above_hull_meV_per_atom": 267, "magnetic_order": "none"}, "run_times": {"this_property": ["Our DFT code, r²SCAN single point with Bader charges (5 atoms, 1,600 k-points): 19 s on 4 vCPUs (AMD EPYC)."]}}